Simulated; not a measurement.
{"material": "Pm-3m YZn(100) on Pnma PtSi(100)", "family": "joints between two conductors", "design": {"substrate": "PtSi", "film": "YZn", "fit": 1}, "method": "One abrupt interface between two stoichiometric slabs in vacuum, at 0 K, with the film strained to the substrate. Indices are on the axes of each space group's standard setting. Each crystal was relaxed beforehand in r²SCAN+rVV10 in VASP. The learned potential PET-MAD ranked its faces and endings, and with D3 chose the arrangement, and but for magnetic metals and some other magnets set the film's thinning and inner displacements and each slab's far face, which DFT holds as they are. r²SCAN+rVV10 in our DFT code (PAW, 480 eV, dipole correction) relaxed up to 6 Å on each side of the interface, and the same atoms of each slab alone, for up to three pairs of endings. The values are those of the pair with the highest work of separation less the cost of its two cuts, which is the potential's less what the bare slabs gain in DFT.", "check_against_measurements": {"summary": "The works were compared with published values for 30 pairs. The 6 pairs of solid elements, whose values rest on estimated surface energies, were 0.27 J/m² off (root mean square), but the 24 of a metal on a carbide, nitride or boride, mostly measured as liquid drops and then raised by 28% (the median by which the solid metals' calculated surface energies exceed their liquids' measured surface tensions), were 1.3 J/m² too high on average, and their differences hardly beat predicting none (1.15 against 1.26 J/m²). The work functions of 41 faces, nearly all of elements, were 0.31 eV off, and 0.11 eV too low on average. Works between other compounds, and the distance, are unchecked. About a fifth of the library was added after this comparison: most of its magnets, ordered alloys and semimetals, every crystal of over 24 atoms, and those with Pr, Nd or a noble gas.", "properties": {"work of separation": {"bar": "missed, with an error in a change of 1.18 J/m², against a bar of 0.45 and 1.44 for predicting no change", "least_change_taken_as_resolved": "1.45 J/m²"}, "contact potential": {"bar": "missed, with an error in a change of 0.41 eV, against a bar of 0.30 and 0.82 for predicting no change", "least_change_taken_as_resolved": "0.45 eV"}}}, "warnings": ["Nothing tests how far the two crystals would react in time, or whether this interface could be grown. Other faces, endings or oxygen contents can give very different values."], "substrate": {"formula": "PtSi", "space_group": "Pnma", "lattice_lengths_A": [5.611, 3.606, 5.932], "face": "(100)", "cells_in_the_ending": 1, "outer_planes_before_relaxing": "Si, Pt₂ at 1.0 Å, Si at 2.0 Å, Si at 2.8 Å", "on_the_relaxed_bare_face": "each element's outermost atom lies at a depth of 0.0 Å for Si and 0.8 Å for Pt", "bare_work_function_eV": 5.19}, "film": {"formula": "YZn", "space_group": "Pm-3m", "lattice_lengths_A": [3.553, 3.553, 3.553], "face": "(100)", "cells_in_the_ending": 1, "outer_planes_before_relaxing": "Y, Zn at 1.8 Å", "on_the_relaxed_bare_face": "each element's outermost atom lies at a depth of 0.0 Å for Y and 1.6 Å for Zn", "note": "The lattice lengths are the unstrained crystal's, and the bare levels the strained film's.", "bare_work_function_eV": 3.16}, "fit": "5 cells of YZn(100) on 3 of PtSi(100), with [010] along [010], in 64.2 Å² and 100 atoms; the film is strained by +1.5% and +0.2% in the plane and −0.7% along its normal", "values": {"work_of_separation_J_per_m2": 3.63, "shortest_distance_across_A": 2.73, "contact_potential_eV": -2.03}, "standard_errors": {}, "definitions": {"work_of_separation_J_per_m2": "The energy to part the interface into two relaxed slabs, with the film still strained.", "shortest_distance_across_A": "The shortest distance between an atom of the substrate and one of the film.", "contact_potential_eV": "The film's work function less the substrate's, on the bare faces that join."}, "search": ["the learned potential PET-MAD, with D3's dispersion, relaxed 32 placings of 2 pairs of endings, and has a work of separation of 3.69 J/m² for this one", "PtSi ends, before relaxing and in one cell of its face, in Si, Pt₂ at 1.0 Å, Si at 2.0 Å, Si at 2.8 Å", "YZn ends, before relaxing and in one cell of its face, in Y, Zn at 1.8 Å"], "other_endings": ["in the same DFT with YZn ending in Zn, Y at 1.8 Å, which ranks 0.32 J/m² behind: contact potential −0.87 eV and work of separation 3.30 J/m², with a bare work function of 4.32 eV for YZn and Zn–Si nearest across (its joined cell's furthest atom, of Y, moved 1.81 Å; less sure, for a rearranged joined cell)"], "bonding": "shortest distance across 2.73 Å (Y–Si, the film's atom first); contacts within 1.17 times their covalent radii and 0.7 Å of both atoms' shortest: Y–Si 17.1 per nm² at 2.73–3.49 Å, Y–Pt 15.6 per nm² at 2.81–3.46 Å", "structure": {"cell_A": [[3.606, 0.0, 0.0], [0.0, 17.795, 0.0], [0.0, 0.0, 40.32]], "symbols": "Si Pt Pt Si Si Pt Pt Si Si Pt Pt Si Si Pt Pt Si Si Pt Pt Si Si Pt Pt Si Si Pt Pt Si Si Pt Pt Si Si Pt Pt Si Si Pt Pt Si Si Pt Pt Si Si Pt Pt Si Si Pt Pt Si Si Pt Pt Si Si Pt Pt Si Zn Y Zn Y Zn Y Zn Y Zn Y Zn Y Zn Y Zn Y Zn Y Zn Y Zn Y Zn Y Zn Y Zn Y Zn Y Zn Y Zn Y Zn Y Zn Y Zn Y", "substrate_atoms": 60, "positions_from_the_learned_potential_A": [[0.89, 0.51, 6.77], [2.7, 1.81, 7.58], [0.89, 4.21, 7.69], [2.7, 5.47, 8.53], [0.9, 2.47, 9.37], [2.7, 1.11, 10.42], [0.89, 4.75, 10.51], [2.7, 3.41, 11.39], [0.9, 0.49, 12.25], [2.7, 1.82, 13.22], [0.9, 4.11, 13.28], [2.7, 5.44, 14.24], [0.89, 2.5, 15.08], [2.69, 1.18, 16.04], [0.88, 4.78, 16.06], [2.7, 3.44, 17.16], [0.9, 0.47, 17.88], [2.71, 1.7, 18.91], [0.9, 4.16, 18.86], [2.71, 5.61, 19.84], [0.89, 6.44, 6.77], [2.7, 7.74, 7.58], [0.89, 10.14, 7.69], [2.7, 11.4, 8.53], [0.9, 8.4, 9.37], [2.7, 7.04, 10.42], [0.89, 10.69, 10.51], [2.7, 9.34, 11.39], [0.9, 6.42, 12.25], [2.7, 7.75, 13.22], [0.9, 10.04, 13.28], [2.7, 11.37, 14.24], [0.89, 8.42, 15.04], [2.68, 7.1, 15.96], [0.88, 10.75, 16.01], [2.69, 9.38, 16.97], [0.91, 6.39, 17.88], [2.71, 7.75, 18.73], [0.91, 9.97, 18.74], [2.71, 11.19, 19.6], [0.89, 12.37, 6.77], [2.7, 13.67, 7.58], [0.89, 16.08, 7.69], [2.7, 17.34, 8.53], [0.9, 14.33, 9.37], [2.7, 12.97, 10.42], [0.89, 16.62, 10.51], [2.7, 15.27, 11.39], [0.9, 12.35, 12.25], [2.7, 13.68, 13.22], [0.9, 15.98, 13.28], [2.7, 17.3, 14.24], [0.89, 14.35, 15.07], [2.68, 13.03, 16.02], [0.89, 16.68, 16.01], [2.7, 15.27, 17.06], [0.9, 12.34, 17.89], [2.7, 13.58, 18.9], [0.89, 15.94, 18.73], [2.7, 17.07, 19.82], [2.72, 6.2, 33.55], [0.91, 7.98, 31.98], [2.72, 6.2, 30.2], [0.92, 7.98, 28.45], [2.72, 6.2, 26.69], [0.93, 7.97, 24.84], [2.73, 6.31, 23.06], [0.92, 8.08, 21.07], [2.72, 2.64, 33.55], [0.91, 4.42, 31.98], [2.72, 2.64, 30.2], [0.92, 4.42, 28.45], [2.72, 2.64, 26.69], [0.98, 4.45, 24.96], [2.74, 2.53, 23.33], [0.91, 4.27, 21.68], [2.72, 16.87, 33.55], [0.91, 0.86, 31.98], [2.72, 16.88, 30.2], [0.92, 0.86, 28.45], [2.72, 16.88, 26.69], [0.91, 0.83, 24.92], [2.73, 16.92, 23.08], [0.9, 0.97, 21.29], [2.72, 13.31, 33.55], [0.91, 15.09, 31.98], [2.72, 13.32, 30.2], [0.92, 15.1, 28.45], [2.72, 13.32, 26.69], [0.91, 15.15, 24.93], [2.72, 13.41, 23.34], [0.93, 15.08, 21.41], [2.72, 9.76, 33.55], [0.91, 11.53, 31.98], [2.72, 9.76, 30.2], [0.92, 11.54, 28.45], [2.72, 9.76, 26.69], [0.86, 11.52, 24.98], [2.72, 9.7, 23.13], [0.92, 11.7, 21.64]], "relaxed_positions_A": [[0.89, 0.51, 6.77], [2.7, 1.81, 7.58], [0.89, 4.21, 7.69], [2.7, 5.47, 8.53], [0.9, 2.47, 9.37], [2.7, 1.11, 10.42], [0.89, 4.75, 10.51], [2.7, 3.41, 11.39], [0.9, 0.49, 12.25], [2.7, 1.82, 13.22], [0.9, 4.11, 13.28], [2.7, 5.44, 14.24], [0.9, 2.49, 15.07], [2.7, 1.17, 16.01], [0.9, 4.78, 16.05], [2.7, 3.45, 17.15], [0.9, 0.5, 17.85], [2.71, 1.71, 18.89], [0.9, 4.18, 18.87], [2.71, 5.6, 19.82], [0.89, 6.44, 6.77], [2.7, 7.74, 7.58], [0.89, 10.14, 7.69], [2.7, 11.4, 8.53], [0.9, 8.4, 9.37], [2.7, 7.04, 10.42], [0.89, 10.69, 10.51], [2.7, 9.34, 11.39], [0.9, 6.42, 12.25], [2.7, 7.75, 13.22], [0.9, 10.04, 13.28], [2.7, 11.37, 14.24], [0.9, 8.42, 15.03], [2.7, 7.1, 15.95], [0.9, 10.76, 16.01], [2.7, 9.4, 16.96], [0.9, 6.42, 17.86], [2.71, 7.74, 18.72], [0.9, 9.96, 18.74], [2.71, 11.12, 19.64], [0.89, 12.37, 6.77], [2.7, 13.67, 7.58], [0.89, 16.08, 7.69], [2.7, 17.34, 8.53], [0.9, 14.33, 9.37], [2.7, 12.97, 10.42], [0.89, 16.62, 10.51], [2.7, 15.27, 11.39], [0.9, 12.35, 12.25], [2.7, 13.68, 13.22], [0.9, 15.98, 13.28], [2.7, 17.3, 14.24], [0.9, 14.34, 15.06], [2.7, 13.04, 16.04], [0.9, 16.65, 16.02], [2.7, 15.26, 17.09], [0.9, 12.34, 17.92], [2.71, 13.56, 18.96], [0.9, 15.95, 18.75], [2.71, 17.15, 19.78], [2.72, 6.25, 33.51], [0.91, 8.03, 31.94], [2.72, 6.26, 30.16], [0.91, 8.04, 28.41], [2.72, 6.26, 26.65], [0.91, 8.03, 24.83], [2.71, 6.35, 23.09], [0.9, 8.11, 21.06], [2.72, 2.69, 33.51], [0.91, 4.47, 31.94], [2.72, 2.7, 30.16], [0.91, 4.48, 28.41], [2.72, 2.7, 26.65], [0.9, 4.5, 24.95], [2.71, 2.56, 23.32], [0.91, 4.29, 21.7], [2.72, 16.93, 33.51], [0.91, 0.91, 31.94], [2.72, 16.94, 30.16], [0.91, 0.92, 28.41], [2.72, 16.93, 26.65], [0.91, 0.87, 24.95], [2.71, 17.01, 23.14], [0.91, 1.03, 21.31], [2.72, 13.37, 33.51], [0.91, 15.15, 31.94], [2.72, 13.38, 30.16], [0.91, 15.15, 28.41], [2.72, 13.37, 26.65], [0.91, 15.21, 24.93], [2.71, 13.46, 23.37], [0.91, 15.15, 21.44], [2.72, 9.81, 33.51], [0.91, 11.59, 31.94], [2.72, 9.82, 30.16], [0.91, 11.6, 28.41], [2.72, 9.82, 26.65], [0.92, 11.58, 24.96], [2.71, 9.77, 23.14], [0.9, 11.81, 21.57]], "largest_force_eV_per_A": 0.069}, "run_times": ["structure search with the learned potential PET-MAD and D3 (100 atoms): 186 s on 16 vCPUs (AMD EPYC).", "r²SCAN+rVV10 relaxation of a slab in our DFT code, 5 runs (40 to 100 atoms): 102 to 534 s each on 16 vCPUs (Intel Xeon).", "r²SCAN+rVV10 single point of a slab in our DFT code, 5 runs (40 to 100 atoms): 48 to 377 s each on 16 vCPUs (Intel Xeon)."]}